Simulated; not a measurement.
{"material": "ZrO2 with Ti on 12.5% of the cation sites, as a (001) film at -2% biaxial strain", "series": ["ZrO2 with n Ti on cation sites, in a cell of 32 formula units, as a (001) film at -2% strain: the number n changes", "Fluorite oxides with 4 Ti on cation sites, in a cell of 32 formula units, as a (001) film at -2% strain: the host changes", "ZrO2 with 4 X on cation sites, in a cell of 32 formula units, as a (001) film at -2% strain: the element X changes", "ZrO2 with 4 Ti on cation sites, in a cell of 32 formula units, as a (001) film: the strain changes"], "method": "Plane-wave PAW DFT in our DFT code, with static nuclei, in a neutral periodic cell of 32 formula units, Zr28Ti4O64. Structures were searched with the learned potential PET-MAD, which also proposed the steps, and relaxed on r²SCAN+rVV10's forces at the k-point (¼, ¼, ¼). Values in r²SCAN, PBEsol and LDA are each relaxed again in that functional, on its own lattice, and HSE06's are single points on the r²SCAN+rVV10 structures. Energies, gaps and charges are taken on four k-points that include Γ, after a search for lower electronic states, which also tries spin in the main method, and in the others if the gap is narrow. A gap is between the last filled and the first empty level there, a defect's included. The smooth cutoff is centred at 570 eV, or 510 eV in HSE06. The film is a bulk cell with no surfaces, whose plane is held at this strain from the same composition's stress-free polar phase (positive is tensile). It can stretch and shear out of that plane. The polar phase's long axis is a, its polar and spacer layers alternate along b, and its polar axis is c. Space groups are those of the pure oxides. The starting state was tested for a plateau by relaxing its atoms further, towards 0.001 eV/Å, and then its cell if they moved, and any fall of over 0.5 meV per formula unit was kept. The reversed states and any minimum on a route weren't tested so. The cations are in one fixed quasi-random arrangement. Coordinations are Hoppe's effective ones, with their weighted bond lengths. The dopants' and vacancies' sites aren't searched again in the reversed state, so it can differ in energy. Uniform reversal is a climbing elastic band on which the rows of anions along c are held in step, as is the ions' net shift along a and b. The atoms are otherwise free. A barrier is its top over the starting state. That top wasn't tested for a second unstable direction, so a lower way may lie beside it. The polarisation is half the charge that a reversal moves along c, by Berry phases. Those phases, and the images' and the reversed state's energies, are at (¼, ¼, ¼). The steepest slope is the field along c at which the band's own path would run downhill throughout. Nothing is relaxed in a field, so it only estimates the intrinsic coercive field. Real films switch by nuclei and moving walls, at lower fields. The free path holds no atoms, and its barrier depends on the cell's size. It was searched with PET-MAD, on which its way between the saddles rests. The other methods have only the saddle that is highest in the main one.", "known_errors": ["The checks against measurements give mean differences, for r²SCAN+rVV10 unless another method is named. Our marks were set beforehand. A value's is in brackets, and changes between compositions or stresses have to be within 50% of their size, with 80% going the right way.", "The polarisation by the tetragonal route, against spontaneous ones inferred from Y-doped HfO2 films: 12% off on 3 values (mark 20%). This met our marks.", "That polarisation, against √3 times the remanent one of (111) HfO2 films with Ce, Y or Zr: 2.1 times as large on 5 values (mark 20%); the changes are 46% off; 2 of 2 go the right way. This missed our marks. A remanent value counts only the part of a film that is polar and switches.", "The steepest slope of a uniform reversal's energy against its polarisation, on the route where it's least, against the coercive fields along c of (111) HfO2 films with Ce, Y or Zr: 7.7 times as large on 5 values (mark 50%). This missed our marks. Films switch by nuclei and moving walls.", "Barriers have no measured values. Other dopants weren't checked, nor the effects of vacancies or strain.", "VASP's r²SCAN+rVV10 differs by 4% on 22 barriers (of 74 meV per formula unit on average).", "In undoped crystals, on 24 barriers (of 106 meV per formula unit on average), the differences from the RPA are 5% for r²SCAN+rVV10, 7% for r²SCAN, 5% for PBEsol, 9% for LDA and 12% for HSE06.", "The free path is searched twice, the second time harder, and the lower sound one is kept. ", "Our DFT code warns that the Berry phases' mesh is coarse, but 2×2×4 k-points changed 15 polarisations by 0.3% at most.", "Another quasi-random arrangement of the dopants changed 48 uniform barriers by 11% on average, and 37 meV per formula unit at most."], "doubts": ["Some of these results are doubtful; see the notes after them."], "starting_state": {"r²SCAN+rVV10": {"a_b_c_A": [5.155, 4.916, 5.112], "angles_deg": [90.3, 89.9, 90.0], "volume_per_cation_site_A3": 32.39, "by_element": {"Ti": {"coordination": 6.3, "bond_A": 2.018, "bader_charge_e": 2.35}, "Zr": {"coordination": 6.8, "bond_A": 2.127, "bader_charge_e": 2.69}, "O": {"coordination": 3.4, "bond_A": 2.108, "bader_charge_e": -1.32}}, "mean_anion_shifts_from_fluorite_A": {"tetragonal_along_a": 0.35, "polar_along_c": 0.305, "antipolar_along_c": 0.303}, "mean_stress_in_the_plane_GPa": -8.8}, "gap_eV": {"r²SCAN+rVV10": 3.37, "HSE06": 4.63}}, "uniform_reversal": {"by the tetragonal structure": {"motion": "The threefold oxygens go back through their fluorite sites, and the same layers end polar.", "barrier_meV_per_formula_unit": {"r²SCAN+rVV10": 53.8, "r²SCAN": 51.3, "PBEsol": 51.5, "LDA": 44.8, "HSE06": 46.9}, "polarisation_uC_per_cm2": {"r²SCAN+rVV10": 62.3, "r²SCAN": 59.2, "PBEsol": 63.1, "LDA": 64.7}, "steepest_slope_as_a_field_there_and_back_MV_per_cm": {"r²SCAN+rVV10": [9.9, 14.2], "r²SCAN": [10.6, 13.7], "PBEsol": [9.3, 14.3], "LDA": [9.1, 11.9]}, "reversed_state's_energy_meV_per_formula_unit": {"r²SCAN+rVV10": 2.7, "r²SCAN": 3.2, "PBEsol": 2.4, "LDA": 2.5}, "r²SCAN+rVV10": {"tetragonal_minimum": "yes", "anions'_mean_travel_against_the_cations_A": 0.615, "effective_charge_of_an_anion_over_that_travel_e": -2.05, "images": {"charge_switched_uC_per_cm2": [0.0, 8.7, 18.3, 31.1, 39.2, 51.0, 65.9, 76.6, 87.1, 95.9, 107.1, 115.9, 124.6], "energy_meV_per_formula_unit": [0.0, 7.8, 24.3, 35.5, 32.2, 21.2, 14.0, 26.2, 46.3, 54.0, 38.7, 14.1, 2.7], "largest_force_left_eV_per_A": 0.04}}, "top": {"r²SCAN+rVV10": {"a_b_c_A": [5.155, 4.916, 5.13], "angles_deg": [89.5, 89.7, 90.0], "volume_per_cation_site_A3": 32.5, "by_element": {"Ti": {"coordination": 5.1, "bond_A": 1.949, "bader_charge_e": 2.35}, "Zr": {"coordination": 6.5, "bond_A": 2.119, "bader_charge_e": 2.69}, "O": {"coordination": 3.1, "bond_A": 2.093, "bader_charge_e": -1.32}}, "mean_anion_shifts_from_fluorite_A": {"tetragonal_along_a": 0.312, "polar_along_c": -0.16, "antipolar_along_c": -0.112}, "mean_stress_in_the_plane_GPa": -10.4}, "gap_eV": {"r²SCAN+rVV10": 3.46, "HSE06": 4.72}}}, "with the layers changing roles": {"motion": "The spacer layers turn polar as the polar ones turn into spacers. Halfway is the Pbcn structure, or the tetragonal one where the antipolar shift vanishes.", "barrier_meV_per_formula_unit": {"r²SCAN+rVV10": 48.6, "r²SCAN": 43.9, "PBEsol": 46.7, "LDA": 42.9, "HSE06": 42.6}, "polarisation_uC_per_cm2": {"r²SCAN+rVV10": 62.2, "r²SCAN": 58.7, "PBEsol": 63.0, "LDA": 64.6}, "steepest_slope_as_a_field_there_and_back_MV_per_cm": {"r²SCAN+rVV10": [11.3, 10.9], "r²SCAN": [10.0, 9.5], "PBEsol": [11.6, 11.2], "LDA": [11.3, 10.9]}, "reversed_state's_energy_meV_per_formula_unit": {"r²SCAN+rVV10": 0.4, "r²SCAN": 0.0, "PBEsol": 0.4, "LDA": 0.9}, "antipolar_shift_near_halfway_A": {"r²SCAN+rVV10": 0.03, "r²SCAN": 0.03, "PBEsol": 0.02, "LDA": 0.02}, "r²SCAN+rVV10": {"anions'_mean_travel_against_the_cations_A": 0.613, "effective_charge_of_an_anion_over_that_travel_e": -2.05, "images": {"charge_switched_uC_per_cm2": [0.0, 9.5, 17.1, 25.1, 34.6, 46.4, 62.6, 77.9, 89.3, 98.9, 107.0, 114.8, 124.3], "energy_meV_per_formula_unit": [0.0, 9.8, 26.5, 42.0, 48.6, 43.6, 37.9, 42.7, 47.3, 41.1, 26.2, 9.6, 0.4], "largest_force_left_eV_per_A": 0.04}}, "top": {"r²SCAN+rVV10": {"a_b_c_A": [5.155, 4.916, 5.12], "angles_deg": [90.6, 89.8, 90.0], "volume_per_cation_site_A3": 32.44, "by_element": {"Ti": {"coordination": 5.5, "bond_A": 1.974, "bader_charge_e": 2.36}, "Zr": {"coordination": 6.4, "bond_A": 2.12, "bader_charge_e": 2.69}, "O": {"coordination": 3.1, "bond_A": 2.097, "bader_charge_e": -1.32}}, "mean_anion_shifts_from_fluorite_A": {"tetragonal_along_a": 0.303, "polar_along_c": 0.125, "antipolar_along_c": 0.103}, "mean_stress_in_the_plane_GPa": -10.3}, "gap_eV": {"r²SCAN+rVV10": 3.45, "HSE06": 4.72}}}, "across the cation planes": {"motion": "The threefold oxygens go on through a plane of cations, by the Pbcm structure. That moves charge the opposite way to the other two routes.", "barrier_meV_per_formula_unit": {"r²SCAN+rVV10": 85.2, "r²SCAN": 95.2, "PBEsol": 87.8, "LDA": 87.4, "HSE06": 109.4}, "polarisation_uC_per_cm2": {"r²SCAN+rVV10": 64.7, "r²SCAN": 66.9, "PBEsol": 64.5, "LDA": 65.1}, "steepest_slope_as_a_field_there_and_back_MV_per_cm": {"r²SCAN+rVV10": [10.7, 10.5], "r²SCAN": [11.2, 11.1], "PBEsol": [11.6, 11.5], "LDA": [13.1, 12.3]}, "reversed_state's_energy_meV_per_formula_unit": {"r²SCAN+rVV10": 0.0, "r²SCAN": -0.1, "PBEsol": 0.1, "LDA": 0.1}, "r²SCAN+rVV10": {"anions'_mean_travel_against_the_cations_A": 0.668, "effective_charge_of_an_anion_over_that_travel_e": -1.96, "images": {"charge_switched_uC_per_cm2": [0.0, 9.4, 20.6, 32.9, 47.1, 62.7, 80.8, 96.3, 108.9, 120.1, 129.4], "energy_meV_per_formula_unit": [0.0, 7.7, 30.2, 55.0, 76.3, 85.2, 75.7, 54.1, 29.8, 7.6, 0.0], "largest_force_left_eV_per_A": 0.04}}, "top": {"r²SCAN+rVV10": {"a_b_c_A": [5.155, 4.916, 5.073], "angles_deg": [90.1, 90.1, 90.0], "volume_per_cation_site_A3": 32.14, "by_element": {"Ti": {"coordination": 5.5, "bond_A": 1.963, "bader_charge_e": 2.33}, "Zr": {"coordination": 6.2, "bond_A": 2.119, "bader_charge_e": 2.67}, "O": {"coordination": 3.0, "bond_A": 2.081, "bader_charge_e": -1.31}}, "mean_anion_shifts_from_fluorite_A": {"tetragonal_along_a": 0.367, "polar_along_c": 0.624, "antipolar_along_c": 0.624}, "mean_stress_in_the_plane_GPa": -5.7}, "gap_eV": {"r²SCAN+rVV10": 3.44, "HSE06": 4.66}}}}, "easiest_uniform_route": {"r²SCAN+rVV10": "with the layers changing roles", "r²SCAN": "with the layers changing roles", "PBEsol": "with the layers changing roles", "LDA": "with the layers changing roles or by the tetragonal structure (within 2 meV)", "HSE06": "with the layers changing roles"}, "lowest_free_path_found": {"search": "PET-MAD relaxed 14 paths, towards 3 reversed states. The one that was kept, by its r²SCAN+rVV10 top, began as the route across the cation planes, taken by single rows of oxygen. It has 6 high summits in PET-MAD, of which r²SCAN+rVV10 refined 1.", "barrier_meV_per_formula_unit": {"r²SCAN+rVV10": 20.7, "r²SCAN": 22.2, "PBEsol": 18.6, "LDA": 21.6, "HSE06": 24.7}, "PET-MAD": {"deepest_well_on_the_way_under_both_polar_states_meV_per_formula_unit": 49}, "r²SCAN+rVV10": {"barrier_eV_per_cell": 0.66, "barrier_over_the_lowest_uniform_one": 0.43, "rows_of_oxygen_at_the_top": {"under a fifth of the way": 0, "on their way": 4, "over four fifths of the way": 4}}, "top": {"r²SCAN+rVV10": {"a_b_c_A": [5.155, 4.916, 5.13], "angles_deg": [91.9, 90.0, 90.0], "volume_per_cation_site_A3": 32.48, "by_element": {"Ti": {"coordination": 6.1, "bond_A": 2.013, "bader_charge_e": 2.35}, "Zr": {"coordination": 6.6, "bond_A": 2.125, "bader_charge_e": 2.68}, "O": {"coordination": 3.3, "bond_A": 2.103, "bader_charge_e": -1.32}}, "mean_anion_shifts_from_fluorite_A": {"tetragonal_along_a": 0.306, "polar_along_c": 0.854, "antipolar_along_c": 0.853}, "mean_stress_in_the_plane_GPa": -7.5}, "gap_eV": {"r²SCAN+rVV10": 3.39, "HSE06": 4.65}}}, "changes": {"from": "ZrO2 with Ti on 12.5% of the cation sites, as a (001) film at 0% biaxial strain", "the barrier to uniform reversal by the tetragonal structure, in meV per formula unit": {"r²SCAN+rVV10": 15.5, "PBEsol": 13.8, "LDA": 2.4, "HSE06": 12.8, "methods_agree_on_the_sign": "yes among these, but there is no value in r²SCAN", "note": "The other case's record lists a doubt on this."}, "the barrier to uniform reversal with the layers changing roles, in meV per formula unit": {"r²SCAN+rVV10": 19.1, "r²SCAN": 21.4, "PBEsol": 14.6, "LDA": 5.2, "HSE06": 18.2, "methods_agree_on_the_sign": "yes"}, "the barrier to uniform reversal across the cation planes, in meV per formula unit": {"r²SCAN+rVV10": -21.9, "r²SCAN": -30.7, "PBEsol": -21.2, "LDA": -15.3, "HSE06": -33.1, "methods_agree_on_the_sign": "yes"}, "the barrier on the lowest free path found, in meV per formula unit": {"r²SCAN+rVV10": 3.9, "r²SCAN": 10.2, "PBEsol": -0.8, "LDA": -0.9, "methods_agree_on_the_sign": "too close to tell", "note": "In the other case HSE06's point may lie under its own top. The two paths lead to different reversed states, by different routes, which the methods can rank differently."}, "the polarisation that reverses by the tetragonal structure, in μC/cm²": {"r²SCAN+rVV10": 11.0, "r²SCAN": 13.7, "PBEsol": 9.9, "LDA": 7.2, "methods_agree_on_the_sign": "yes"}, "the polarisation that reverses across the cation planes, in μC/cm²": {"r²SCAN+rVV10": -6.5, "r²SCAN": -10.0, "PBEsol": -5.3, "LDA": -2.2, "methods_agree_on_the_sign": "yes"}}, "r²SCAN+rVV10_structure_at_the_top_with_the_layers_changing_roles": {"cell_A": [[10.31, 0.0, 0.0], [0.0, 9.833, 0.0], [0.04, -0.099, 10.24]], "fractional_positions": {"Ti": "0.0153 0.0022 0.0096; 0.2357 0.5067 0.2592; 0.5174 0.4966 0.5138; 0.4871 0.7412 0.7488", "Zr": "0.0070 0.0041 0.5130; 0.9920 0.2408 0.2560; 0.9939 0.2476 0.7667; 0.0084 0.5049 0.0128; 0.0068 0.5018 0.5111; 0.9933 0.7494 0.2615; 0.9949 0.7486 0.7639; 0.2429 0.0070 0.2625; 0.2460 0.9983 0.7625; 0.2566 0.2513 0.0174; 0.2542 0.2506 0.5125; 0.2450 0.5001 0.7618; 0.2607 0.7475 0.0113; 0.2551 0.7390 0.5051; 0.5031 0.0016 0.0133; 0.5070 0.0006 0.5125; 0.4972 0.2533 0.2678; 0.4902 0.2460 0.7609; 0.5059 0.5126 0.0057; 0.4922 0.7441 0.2643; 0.7425 0.0013 0.2618; 0.7437 0.0057 0.7655; 0.7522 0.2475 0.0100; 0.7579 0.2468 0.5143; 0.7423 0.5024 0.2598; 0.7432 0.5085 0.7622; 0.7541 0.7530 0.0145; 0.7547 0.7448 0.5138", "O": "0.1451 0.1353 0.1401; 0.1061 0.1353 0.3896; 0.1462 0.1318 0.6410; 0.0996 0.1278 0.8956; 0.0886 0.3917 0.1615; 0.1722 0.3966 0.4029; 0.0920 0.3845 0.6539; 0.1550 0.3833 0.9052; 0.1498 0.6328 0.1424; 0.1011 0.6323 0.3876; 0.1467 0.6306 0.6386; 0.1074 0.6343 0.8896; 0.0854 0.8932 0.1513; 0.1574 0.8855 0.4037; 0.0907 0.8884 0.6592; 0.1637 0.8918 0.9137; 0.3954 0.1294 0.1414; 0.3574 0.1189 0.3917; 0.3939 0.1064 0.6438; 0.3520 0.1174 0.8936; 0.3334 0.3775 0.1658; 0.4237 0.3661 0.4237; 0.3377 0.3534 0.6617; 0.4061 0.3666 0.9044; 0.3954 0.6253 0.1345; 0.3450 0.6105 0.3755; 0.4050 0.6057 0.6330; 0.3560 0.6175 0.8859; 0.3441 0.8736 0.1508; 0.4049 0.8594 0.4097; 0.3374 0.8435 0.6640; 0.4195 0.8580 0.8963; 0.6458 0.1345 0.1428; 0.6062 0.1312 0.3915; 0.6428 0.1282 0.6395; 0.6010 0.1399 0.8921; 0.5866 0.3913 0.1561; 0.6636 0.3875 0.4087; 0.5888 0.3872 0.6513; 0.6578 0.3966 0.9086; 0.6444 0.6335 0.1379; 0.5961 0.6237 0.3937; 0.6435 0.6299 0.6372; 0.5995 0.6483 0.8801; 0.5890 0.8866 0.1576; 0.6547 0.8812 0.4057; 0.5828 0.8767 0.6644; 0.6699 0.9043 0.9202; 0.9000 0.1022 0.1317; 0.8560 0.1147 0.3895; 0.8949 0.1179 0.6411; 0.8532 0.1254 0.8861; 0.8379 0.3525 0.1618; 0.9153 0.3570 0.4087; 0.8408 0.3641 0.6588; 0.9050 0.3703 0.9074; 0.8948 0.6115 0.1406; 0.8519 0.6150 0.3899; 0.8959 0.6186 0.6395; 0.8551 0.6277 0.8879; 0.8355 0.8515 0.1669; 0.9080 0.8620 0.4090; 0.8388 0.8628 0.6591; 0.9196 0.8757 0.9143"}}, "notes_on_the_results": {"doubts": ["In PET-MAD the free path passes through a structure 49 meV per formula unit below both polar states. The barrier that is given counts from the start, and the climb out of that structure is larger."]}, "run_times": ["tighter r²SCAN+rVV10 relaxations of the phases in our DFT code, 6 runs (96 atoms): 39 to 77 s each on 8 vCPUs (AMD EPYC, AMD EPYC 9755).", "one route's r²SCAN+rVV10 relaxations and elastic bands in our DFT code, with starts and steps from PET-MAD, 4 runs (96 atoms): 463 to 1,068 s each on 8 vCPUs (AMD EPYC 9755).", "a search for paths with PET-MAD, and its r²SCAN+rVV10 saddles in our DFT code, 2 runs (96 atoms): 819 to 1,621 s each on 16 vCPUs (Intel Xeon 6975P-C).", "r²SCAN+rVV10 single points in our DFT code, with a search for lower electronic states and Bader charges (96 atoms): 1,326 s on 8 vCPUs (AMD EPYC 9755).", "the phases, bands and saddle relaxed again in r²SCAN, in our DFT code, with steps from PET-MAD (96 atoms): 2,110 s on 8 vCPUs (AMD EPYC 9755).", "tighter r²SCAN relaxations of the phases in our DFT code (96 atoms): 236 s on 8 vCPUs (AMD EPYC 9755).", "r²SCAN single points in our DFT code, with a search for lower electronic states (96 atoms): 664 s on 8 vCPUs (AMD EPYC 9755).", "the phases, bands and saddle relaxed again in PBEsol, in our DFT code, with steps from PET-MAD (96 atoms): 924 s on 8 vCPUs (AMD EPYC 9755).", "tighter PBEsol relaxations of the phases in our DFT code (96 atoms): 174 s on 8 vCPUs (AMD EPYC 9755).", "PBEsol single points in our DFT code, with a search for lower electronic states (96 atoms): 180 s on 8 vCPUs (AMD EPYC 9755).", "the phases, bands and saddle relaxed again in LDA, in our DFT code, with steps from PET-MAD (96 atoms): 1,275 s on 8 vCPUs (AMD EPYC 9755).", "tighter LDA relaxations of the phases in our DFT code (96 atoms): 179 s on 8 vCPUs (AMD EPYC 9755).", "LDA single points in our DFT code, with a search for lower electronic states (96 atoms): 187 s on 8 vCPUs (AMD EPYC 9755).", "HSE06 single points in our DFT code, with a search for lower electronic states (96 atoms): 60 s on one H100.", "r²SCAN+rVV10 single points in our DFT code, with a search for lower electronic states and Berry phases (96 atoms): 2,001 s on 8 vCPUs (AMD EPYC 9755).", "r²SCAN single points in our DFT code, with a search for lower electronic states and Berry phases (96 atoms): 2,216 s on 8 vCPUs (AMD EPYC 9755).", "PBEsol single points in our DFT code, with a search for lower electronic states and Berry phases (96 atoms): 408 s on 8 vCPUs (AMD EPYC 9755).", "LDA single points in our DFT code, with a search for lower electronic states and Berry phases (96 atoms): 391 s on 8 vCPUs (AMD EPYC 9755)."]}